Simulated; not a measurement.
{"formula": "Gd3Sc5O12", "space_group": "Ia-3d", "property": "a calculation that gave no result", "of": {"calculation": "a search for hops in a learned potential", "settings": {"ion": "O", "by": "vacancy"}}, "method": {"name": "a search for hops in a learned potential, for the crystal as relaxed in r²SCAN", "program": "UPET 0.3.1, and the DFT code"}, "notes": ["The remaining notes are on the crystal's structure and ground state.", "The gap in r²SCAN is typically 20 to 30% too narrow, by our tests.", "r²SCAN can choose the wrong magnetic order, or give one to a crystal that really has none."], "caution": "The crystal's structure or ground state is in some doubt; see the notes after the results.", "structure": {"cell": {"a": 12.865}, "sites": [["Gd", "24c", 0.125, 0, 0.25], ["Sc", "16a", 0, 0, 0], ["Sc", "24d", 0.375, 0, 0.25], ["O", "96h", 0.0248, 0.059, 0.6516]], "relaxed_in": "r²SCAN", "starting_structure": "a calculated one from the Alexandria database"}, "ground_state": {"method": "r²SCAN", "program": "dft", "energy_above_hull_meV_per_atom": 91, "magnetic_order": "antiferromagnetic", "kind_of_order_is_decided_in_this_method": false}, "notes_on_the_results": {"notes": ["No barrier is given for O by vacancies in all three directions, since the search in the learned potential failed to reach the saddle of a hop that may decide the barrier. So DFT had no sound path to calculate. The search ran in the learned potential PET-OMat, in a supercell of 80 atoms that repeats every 11.1 Å, with the crystal's lattice held. The vacancy and its saddles were then relaxed again in a cell of 320 atoms (18.2 Å), whose energies are given. The potential has no notion of charge. The vacancy is split, with one O between two empty sites that lie 3.10 Å apart (that O has 3 Sc at 2.05 to 2.34 Å and 1 Gd at 2.44 Å). It is as low on a single site; 0.05 eV higher when split, with one O between two empty sites that lie 3.19 Å apart (that O has 3 Sc at 2.00 to 2.09 Å and 1 Gd at 2.87 Å); and 0.25 eV higher when split, with one O between two empty sites that lie 2.81 Å apart (that O has 2 Sc at 2.16 Å and 2 Gd at 2.37 Å). Energies are counted from the vacancy's lowest form. The vacancy's lowest hops are one from the split vacancy of 3.10 Å to the split vacancy of 3.10 Å, of 0.96 Å along ⟨221⟩, with its saddle at 0.05 eV; one from the plain vacancy to the split vacancy of 3.19 Å, of 1.61 Å, at 0.08 eV (0.57 in the smaller cell); one from the split vacancy of 3.10 Å to the plain vacancy, of 1.20 Å, at 0.15 eV (0.46 in the smaller cell); one from the split vacancy of 3.10 Å to the split vacancy of 2.81 Å, in which 2 atoms move together, by 1.51 and 1.20 Å, at 0.27 eV in the smaller cell; one from the split vacancy of 3.10 Å to the split vacancy of 3.19 Å, in which 2 atoms move together, by 1.61 and 1.20 Å, at 0.33 eV. A saddle that is given only for the smaller cell couldn't be followed into the larger. Of 11 candidate hops, 9 were followed to a saddle, and 2 of those proved to be several hops in a row. The search dropped 1 of the 11 beforehand, for lying over about 8 eV halfway or for sliding to another resting place. As the potential relaxes them, without DFT, the hops that it followed to a saddle cross the crystal in all three directions at 0.44 eV, which fails a check and may be far off. That figure doesn't count as a value. Halfway along, and roughly relaxed by the potential in the smaller cell, one hop whose saddle wasn't reached lies at 0.61 eV. The search broke down there, so that is no result. Every barrier, place, length and energy here, but the perfect crystal's, comes from structures that the learned potential relaxed and DFT didn't. Fixed settings of the search for hops, unless a run says otherwise: BFGS relaxes the defect's forms to 0.015 eV/Å or for 150 steps, whichever comes first. Each hop is first relaxed halfway along, in up to 5 of the roomiest ways past the atoms in between. Only hops that may bear on a barrier, and a few more, get a band, by one of those ways. Another way gets one only if its middle lies below that band's top, so a lower way can be missed. A band starts with 5 to 9 images between its ends, and has springs of 1 eV/Å² and the improved tangent. FIRE moves it to 0.3 eV/Å or for 25 steps, and then, with its top image climbing and looser limits for the others, to 0.04 eV/Å or for 80 steps. A band that passes a resting place is split there. A top image that hasn't settled is then moved on its own, by BFGS. A hop is given up if its ends relax to other places, if over 0.12 eV/Å is left on its top image, or if an atom jumps over 2.2 Å between images. In a larger cell BFGS relaxes each form and saddle to 0.01 eV/Å or for 110 steps, with a saddle kept from moving along its unstable mode, or along its band if none is found. It counts as lost there if its fastest atom's distance to one of its 4 nearest neighbours changes by over 0.3 Å. Any band still running 120 minutes into the search is stopped, and so is any relaxation at 180 minutes. Fixed settings of the denser bands in PET-OMat: up to 12 hops that still have no saddle, and may decide the easiest path or the barrier that was asked for, get such bands from two starts, and keep the lower. Those have 7 to 35 images between their ends, whatever number the run has set, and springs of 5 eV/Å². FIRE moves them whole for up to 250 steps, and only then do their top images climb, by BFGS. They are given up 220 minutes into the search, and in this potential the search's other two limits on time are 180 minutes longer than usual. In the supercell the potential has 0.27 eV for the saddle that limits its own easiest path, and on the same structures, with no atom moved, a second potential, MACE-MPA-0, has 0.29 eV.", "The remaining notes are on the crystal's structure and ground state.", "The magnetic order is undecided, since the lowest states are too close to rank with confidence.", "The gap depends on the order: in r²SCAN and on the same k-points, another state, with a net moment of 7.0 μB per formula unit, has a gap that is 0.07 eV narrower."]}, "run_times": {"this_calculation": ["The learned potential PET-OMat, relaxations and nudged elastic bands for a vacancy's hops, then single points of the smaller cell in MACE-MPA-0 (79 atoms, at least 9 paths, minima and saddles relaxed again with 319 atoms): 15 min on 16 vCPUs (AMD EPYC)."]}}